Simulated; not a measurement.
{"film": "amorphous Ga₂O₃", "defect": "an oxygen vacancy", "method": "Plane-wave PAW DFT in VASP 6.6.1, with the potentials In_d, Ga_d_GW, Zn, O and H, at 450 eV, in a periodic amorphous cell of about 72 metal atoms, made self-consistent at the one k-point (¼, ¼, ¼). Each run begins with a rough one in PBEsol, which in a charged cell gives a BRMIX warning, as it starts from neutral atoms. Every run is a single point at a structure that r²SCAN relaxed in our DFT code, in a cell that a learned potential had quenched. A defect's structure is a minimum from a search about one site. It needn't be the lowest there, nor its charge the stable one. The cell has one defect for about 100 O, and a uniform background cancels any charge. Its O are matched to the perfect film's by the least movement, which also names any vacant site, and a distance from the defect is from the nearest of that site and its H. The O K edge is the absorption of X-rays by one O's 1s electron, in the dipole approximation, as the mean of three polarisations. The cell is made self-consistent, without spin, with a whole 1s electron or half of one taken from that O and from the cell, in the meta-GGA r²SCAN or LAK. With that density held, the empty levels are found at four special k-points. A line's energy is its level, plus the cost in total energy of the whole hole in the same functional, plus one constant for each method, which puts crystalline ZnO's highest peak at 537.6 eV, the median of seven published spectra, which span 1.1 eV. Lines are Gaussians, 1 eV wide at half height, and there are no vibrations or excitations of a second electron. Everything is for 528 to 548 eV. The edge is where the cross-section first reaches 0.25 Mb, the mean energy is weighted by it, and a peak is a maximum that stands out by 3% of the highest. An initial-state shift is the depth of r²SCAN's 1s level with no hole, less the mean in the perfect cell. For that, the levels of the half of the atoms that lie furthest from the defect are aligned with the perfect cell's. The O is the hydroxyl's, or at a vacancy the one within 4 Å whose level the vacancy changes most, up or down. It's compared with the O at the same site of the perfect film. A film's spectrum would be the mean over all its O. In, Ga and Zn count as bonded to O within 2.65, 2.35 and 2.5 Å, and to H within 2.45, 2.2 and 2.25, and H to O within 1.3.", "film's_making": "The film is modelled by 8 cubic, periodic and stoichiometric cells of 180 atoms, with no surface and no hydrogen of their own. A learned potential cooled each from a melt, at 10 K/ps from 1,900 to 700 K, at no pressure. r²SCAN relaxed the cells to zero pressure, though a cube keeps a shear stress of about 1 GPa, and aged them: it put a vacancy (neutral, and +2) or a proton at each O, or a hydride beside each metal atom, relaxed, undid that and relaxed again, and kept any form that was over 0.04 eV lower with no O–O or metal–metal bond. A wider search can still find lower ones. A sputtered or ALD film isn't made so, and its structure may differ.", "known_errors": "At three sites in r²SCAN with a whole hole, a 3×3×3 mesh in place of the four k-points changed the cross-section by 1% on average, and moved the edge and peaks by at most 0.1 eV, though a faint peak can come or go. No larger cell was tried, and no second code has repeated a spectrum.", "lab_check": "Six measured peaks of crystalline β-Ga₂O₃, In₂O₃ and Mg(OH)₂ were compared with our nearest ones. On the scale that we had fixed beforehand, from the highest peaks of ZnO and MgO, r²SCAN's with a whole hole were 1.0 eV off on average, or 30% of the peaks' spacing, which misses our bar of 15%. That matched different peaks of MgO, so after seeing the spectra we set the scale here on ZnO alone. On it the miss is 0.5 eV (15%) with a whole hole in either functional, which is no fresh test. Half a hole does as well on the oxides, but gives no separate first peak in the hydroxide. The heights weren't checked, and we found no measured spectrum of a film like these or of a defect.", "series": "O K edges: oxygen vacancies in amorphous Ga₂O₃", "cell": {"name": "cell 7, site 179", "atoms_with_no_defect": "Ga72 O108", "side_Å": 12.8, "film's_density_g/cm³": 5.26}, "charge": "0", "metals_about_the_vacant_site_in_the_perfect_film": "Ga4", "atoms_within_4_Å_of_the_defect_or_described_below,_by_their_numbers_in_this_cell,_xyz_in_Å": "the vacant site: 0.00 0.00 0.00; O 115: -0.96 -0.48 0.96; Ga 35: 0.91 -1.14 1.37; Ga 53: 0.90 1.86 0.08; O 170: 1.65 0.57 1.15; Ga 27: -2.13 0.81 0.27; Ga 12: 0.51 -0.36 -2.21; O 143: 0.84 1.34 -1.74; O 97: -0.73 2.33 0.70; O 172: 1.75 -1.35 -1.26; O 142: -1.27 -0.80 -2.08; O 73: 0.52 -2.80 0.64; Ga 71: -1.43 -0.22 2.78; O 138: -2.50 1.81 -1.25; O 135: 0.18 -1.50 3.03; O 90: -3.51 -0.54 -0.03; Ga 41: 1.30 -3.17 -0.96; O 176: -2.73 1.21 2.02; Ga 38: 3.49 0.19 1.10; O 116: -0.25 0.99 3.53; O 118: 3.02 -1.59 1.38; O 102: 2.36 2.91 -0.34; Ga 20: -0.65 2.68 2.57; Ga 40: -1.44 -2.61 -2.44; Ga 22: -2.63 0.71 -2.81", "about_this_form": ["The perfect film here is a lower form of the cell, to which the search for this defect led."], "O": "atom 90", "is": "the most changed O within 4 Å", "neighbours_(and_how_many_O_each_metal_has)": "Ga at 1.87 Å (4 O), Ga at 1.91 Å (3 O), Ga at 1.95 Å (5 O)", "from_the_defect_Å": 3.55, "in_the_perfect_film": "Ga at 1.84 Å (4 O), Ga at 1.92 Å (4 O), Ga at 1.95 Å (4 O)", "moved_from_there_Å": 1.68, "initial-state_shift_in_r²SCAN_eV": -0.04, "of_which_the_change_from_the_perfect_film_eV": -1.1, "absorption_in_the_perfect_film": {"cross-section_in_Mb_at_every_0.5_eV_from_528_eV": {"r²SCAN, whole hole": "0.00 0.00 0.00 0.00 0.00 0.00 0.00 0.00 0.02 0.06 0.17 0.67 1.43 1.67 1.43 1.16 0.97 0.82 0.75 0.70 0.57 0.47 0.40 0.39 0.45 0.49 0.47 0.47 0.49 0.50 0.47 0.45 0.46 0.44 0.41 0.43 0.46 0.45 0.42 0.37 0.34", "r²SCAN, half a hole": "0.00 0.00 0.00 0.00 0.00 0.00 0.00 0.00 0.01 0.05 0.18 0.43 0.77 1.14 1.48 1.54 1.39 1.17 1.05 0.99 0.81 0.62 0.53 0.53 0.56 0.57 0.59 0.60 0.62 0.60 0.55 0.55 0.54 0.50 0.51 0.54 0.55 0.51 0.46 0.43 0.43", "LAK, whole hole": "0.00 0.00 0.00 0.00 0.00 0.00 0.00 0.00 0.02 0.06 0.20 0.78 1.50 1.64 1.40 1.15 0.96 0.81 0.71 0.58 0.48 0.43 0.39 0.38 0.43 0.47 0.45 0.47 0.49 0.47 0.45 0.44 0.44 0.43 0.41 0.42 0.44 0.44 0.41 0.36 0.33"}, "peaks_in_eV_(and_Mb)": {"r²SCAN, whole hole": "534.4 (1.67), 542.3 (0.50)", "r²SCAN, half a hole": "535.3 (1.55), 542.1 (0.62), 545.7 (0.55)", "LAK, whole hole": "534.3 (1.66), 542.0 (0.49)"}, "edge_eV": {"r²SCAN, whole hole": 533.13, "r²SCAN, half a hole": 533.17, "LAK, whole hole": 533.07}, "mean_energy_eV": {"r²SCAN, whole hole": 538.86, "r²SCAN, half a hole": 539.29, "LAK, whole hole": 538.78}}, "absorption_with_the_defect": {"cross-section_in_Mb_at_every_0.5_eV_from_528_eV": {"r²SCAN, whole hole": "0.00 0.00 0.00 0.00 0.00 0.00 0.01 0.06 0.26 0.49 0.56 0.56 0.66 0.79 1.07 1.30 1.06 0.79 0.69 0.63 0.58 0.56 0.63 0.78 0.79 0.66 0.63 0.62 0.52 0.45 0.42 0.38 0.35 0.35 0.37 0.37 0.37 0.36 0.35 0.31 0.28", "r²SCAN, half a hole": "0.00 0.00 0.00 0.00 0.00 0.01 0.03 0.12 0.28 0.44 0.46 0.51 0.60 0.67 0.96 1.27 1.23 1.03 0.88 0.80 0.74 0.70 0.76 0.92 0.91 0.82 0.84 0.80 0.68 0.63 0.58 0.51 0.44 0.43 0.44 0.45 0.45 0.44 0.39 0.34 0.32", "LAK, whole hole": "0.00 0.00 0.00 0.00 0.00 0.00 0.01 0.08 0.30 0.51 0.55 0.56 0.66 0.77 1.07 1.27 1.00 0.74 0.65 0.60 0.56 0.54 0.62 0.75 0.75 0.63 0.60 0.60 0.50 0.44 0.42 0.38 0.35 0.35 0.37 0.37 0.36 0.35 0.34 0.30 0.27"}, "peaks_in_eV_(and_Mb)": {"r²SCAN, whole hole": "535.5 (1.30), 539.7 (0.82)", "r²SCAN, half a hole": "535.7 (1.30), 539.7 (0.94)", "LAK, whole hole": "535.4 (1.27), 539.7 (0.78)"}, "edge_eV": {"r²SCAN, whole hole": 531.99, "r²SCAN, half a hole": 531.93, "LAK, whole hole": 531.91}, "mean_energy_eV": {"r²SCAN, whole hole": 538.79, "r²SCAN, half a hole": 539.14, "LAK, whole hole": 538.75}}, "change_from_the_perfect_film_eV": {"edge": {"r²SCAN, whole hole": -1.14, "r²SCAN, half a hole": -1.25, "LAK, whole hole": -1.16}, "mean energy": {"r²SCAN, whole hole": -0.07, "r²SCAN, half a hole": -0.15, "LAK, whole hole": -0.04}}, "run_times": ["r²SCAN ground state, with core levels and field gradients, in VASP, 2 runs (179 to 180 atoms): 539 to 821 s each on 16 vCPUs (AMD EPYC, Intel Xeon).", "r²SCAN single point with a core hole, and its absorption at that density, in VASP, 2 runs (179 to 180 atoms): 1,536 to 1,797 s each on 16 vCPUs (AMD EPYC, Intel Xeon).", "r²SCAN single point with half a core hole, and its absorption at that density, in VASP, 2 runs (179 to 180 atoms): 2,070 to 2,075 s each on 16 vCPUs (AMD EPYC, Intel Xeon).", "LAK single point with a core hole, and its absorption at that density, in VASP, 2 runs (179 to 180 atoms): 2,226 to 2,304 s each on 16 vCPUs (AMD EPYC, Intel Xeon).", "LAK ground state, with core levels and field gradients, in VASP, 2 runs (179 to 180 atoms): 701 to 731 s each on 16 vCPUs (AMD EPYC, Intel Xeon)."]}